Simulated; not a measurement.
{"formula": "La4Cu4O4SeS3", "space_group": "P4mm", "property": "Pockels effect", "method": {"name": "r²SCAN perturbation theory for χ⁽²⁾, the Raman tensors, the Born charges and the vibrations at Γ, in a clamped cell at 0 K and at low optical frequency", "program": "The DFT code, with our own scripts for combining those by Veithen, Gonze and Ghosez's formula", "known_error": "In our tests on ten bulk crystals with gaps over 1.5 eV in r²SCAN, a main entry was typically 16% from the measured one and 0.6 to 1.3 times it, but three or four times off against films of AlN and GaN, and other entries were rougher."}, "notes": ["r is in Voigt's notation, with x, y and z along a, b and c. Symmetry gives the entries that aren't listed, and all change sign in the inverted crystal.", "Each largest value is over all polarisations of the light and directions of the field. The field's sense, which isn't given, is the one that makes r positive, and its parts' signs follow that.", "A field E changes the refractive index n by −n³rE/2.", "Copper's filled 3d levels lie too high in r²SCAN, which often makes the gap far too narrow, so the electrons' response may be several times too large.", "The remaining notes are on the crystal's structure and ground state.", "r²SCAN binds monovalent Cu in oxides too weakly against divalent Cu and the metal, by about 0.1 eV for each Cu atom in our test against measurement. So it makes Cu₂O unstable against CuO and Cu, though the real one is stable.", "r²SCAN puts Cu's and Ag's filled d levels too high, so such a compound's gap is typically 0.6 to 1.1 eV too narrow, and can close."], "structure": {"cell": {"a": 5.662, "c": 8.597}, "sites": [["La", "1a", 0, 0, -0.0023], ["La", "1b", 0.5, 0.5, 0], ["La", "2c", 0.5, 0, 0.2916], ["Cu", "4d", 0.263, 0.263, 0.6541], ["O", "4d", 0.2499, 0.2499, 0.1451], ["Se", "1a", 0, 0, 0.4892], ["S", "1b", 0.5, 0.5, 0.4838], ["S", "2c", 0.5, 0, 0.8068]], "relaxed_in": "r²SCAN", "starting_structure": "a calculated one from the Materials Project"}, "values": {"largest_r_pm_per_V": 0.43, "largest_n3r_pm_per_V": 6.86, "largest_n3r_over_the_permittivity_along_the_field_pm_per_V": 0.36, "of_the_largest_r": {"light_polarised": "at θ = 33° from z, at any φ", "field": "at θ = 49° from z and at the light's φ", "electrons_part_pm_per_V": 0.06, "ions_part_pm_per_V": 0.37, "clamped_permittivity_along_the_field": 20.0, "vibrations_that_give_most": [{"frequency_cm-1": 62, "part_pm_per_V": 0.22, "kinetic_energy": "60% on Cu and 32% on La"}, {"frequency_cm-1": 190, "part_pm_per_V": 0.16, "kinetic_energy": "61% on S, 25% on Se and 11% on Cu"}, {"frequency_cm-1": 74, "part_pm_per_V": -0.15, "kinetic_energy": "76% on Cu and 13% on Se"}]}, "of_the_largest_n3r_over_the_permittivity": {"light_polarised": "at θ = 21° from z, at any φ", "field": "at θ = 21° from z and at the light's φ", "refractive_index": 2.487, "r_pm_per_V": 0.41, "electrons_part_pm_per_V": 0.04, "ions_part_pm_per_V": 0.37, "clamped_permittivity_along_the_field": 17.3, "vibrations_that_give_most": [{"frequency_cm-1": 211, "part_pm_per_V": 0.15, "kinetic_energy": "45% on S, 27% on La, 14% on Cu and 14% on Se"}, {"frequency_cm-1": 99, "part_pm_per_V": 0.12, "kinetic_energy": "52% on Cu and 36% on La"}]}, "r_pm_per_V": {"r33": 0.4, "r51": 0.35, "r13": 0.0}, "electrons_parts_pm_per_V": {"r33": 0.03, "r51": 0.05, "r13": 0.04}, "ions_parts_pm_per_V": {"r33": 0.37, "r51": 0.3, "r13": -0.05}, "refractive_indices_for_light_polarised": {"across c": 2.667, "along c": 2.464}}, "ground_state": {"method": "r²SCAN", "program": "dft", "energy_above_hull_meV_per_atom": 1, "magnetic_order": "none"}, "notes_on_the_results": {"notes": ["The electrons' response keeps r²SCAN's own gap, which is about 1.9 eV on its k-mesh, though a mesh can miss the band edges. The cell is clamped, as above its acoustic resonances, so the part that a piezoelectric strain adds is left out.", "The product n³r is largest for about the same light and field as r."]}, "run_times": {"this_property": ["r²SCAN DFPT Raman tensors and χ⁽²⁾ with their ground state (16 atoms, 48 k-points, 245-point k-mesh for the density and further k-points of its own for the field's response): 3.3 min on 16 vCPUs (AMD EPYC).", "r²SCAN DFPT Γ-point phonons, permittivity and Born charges with their ground state (16 atoms, 64 k-points, further k-points of its own for the field's response): 79 s on 16 vCPUs (AMD EPYC).", "Together these used 74 vCPU-minutes."]}}